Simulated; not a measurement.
{"formula": "Mg3V5O4(BO3)4", "space_group": "P1", "property": "band gap", "method": {"name": "HSE06, without phonons or spin–orbit coupling", "program": "dft", "known_error": "In our tests on seven magnetic oxides of Ti or V, HSE06's gap was 0.9 to 2.2 eV wider than the measured one."}, "notes": ["Whether the gap is direct is judged in the zone of the magnetic cell, which is twice as large as the crystal's primitive cell and folds its bands.", "HSE06 can hold up moments and open a false gap in a compound that is really a metal, as many with one d electron or a mixed valence are.", "The remaining notes are on the crystal's structure and ground state.", "r²SCAN+U can choose the wrong magnetic order, or give one to a crystal that really has none.", "With a U, an order of the d orbitals can distort a crystal far more than it really does."], "caution": "The crystal's structure or ground state is in some doubt; see the notes after the results.", "structure": {"cell": {"a": 3.096, "b": 9.244, "c": 9.44, "alpha": 90.31, "beta": 90.17, "gamma": 90.38}, "sites": [["Mg", "1a", 0, 0, 0], ["Mg", "1a", 0.032, 0.4952, 0.8783], ["Mg", "1a", 0.4986, 0.2062, 0.3787], ["V", "1a", 0.0015, 0.9788, 0.627], ["V", "1a", 0.0129, 0.482, 0.2521], ["V", "1a", 0.5083, 0.7218, 0.1261], ["V", "1a", 0.5242, 0.219, 0.7502], ["V", "1a", 0.5441, 0.7171, 0.4994], ["B", "1a", 0.0099, 0.9413, 0.3126], ["B", "1a", 0.0295, 0.4375, 0.5611], ["B", "1a", 0.5073, 0.2669, 0.0598], ["B", "1a", 0.5168, 0.7637, 0.8217], ["O", "1a", 0.0004, 0.863, 0.1856], ["O", "1a", 0.0342, 0.5918, 0.0768], ["O", "1a", 0.0357, 0.3631, 0.6892], ["O", "1a", 0.0403, 0.8623, 0.4386], ["O", "1a", 0.0484, 0.5836, 0.5596], ["O", "1a", 0.4876, 0.112, 0.5737], ["O", "1a", 0.4967, 0.3436, 0.1896], ["O", "1a", 0.4966, 0.8446, 0.9466], ["O", "1a", 0.5005, 0.1226, 0.0584], ["O", "1a", 0.5114, 0.8383, 0.6928], ["O", "1a", 0.5291, 0.3453, 0.9342], ["O", "1a", 0.5371, 0.6199, 0.8247], ["O", "1a", 0.5412, 0.6129, 0.3065], ["O", "1a", 0.9934, 0.0847, 0.3169], ["O", "1a", 0.9959, 0.093, 0.8049], ["O", "1a", 0.9997, 0.3604, 0.4343]], "relaxed_in": "r²SCAN+U (U = 1 eV on V)", "starting_structure": "a guess, made by putting other elements into another crystal's structure, and relaxing or resizing it with learned potentials"}, "values": {"band_gap_eV": 1.37, "gap_type": "direct", "least_direct_gap_eV": 1.37, "sizes_of_the_largest_moments_within_atomic_spheres_μB": {"V": 2.03}}, "ground_state": {"method": "r²SCAN+U", "program": "dft", "energy_above_hull_meV_per_atom": 7, "band_gap_eV": 0.61, "magnetic_order": "antiferromagnetic"}, "notes_on_the_results": {"notes": ["The remaining notes are on the crystal's structure and ground state.", "The crystal's relaxation began in space group Pm with 28 atoms in the primitive cell, and didn't keep that symmetry.", "Against the structure on which the magnetic orders were first compared, the lowest one's relaxation shifts atoms by up to 0.11 Å."]}, "run_times": {"this_property": ["HSE06 single point with band energies (56 atoms, 18 k-points, bands at 9 k-points, spin-polarised): 5.6 min on 32 vCPUs (AMD EPYC)."]}}